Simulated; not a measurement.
{"series": "Wet etching of Si(NH₂)₂(OH)–N(SiH₃)₂, with 3 further water molecules", "what_changes": "the etchant", "about": "These values are gathered from the members' own records, and the series may have further members that aren't given here. A pair of members is compared in the methods that have both. The methods disagree on it if two put it in opposite orders, each by more than any stated margin, and it's otherwise too close to tell if one is within that margin. Signs are counted likewise. A percentage is null where the mean size is within the margin. Agreement between methods doesn't show that they're right.", "quantities": [{"quantity": "the free-energy barrier at 25 °C, in kJ/mol, as the largest rise from the separate reactants, their complex or an intermediate", "methods_and_checks": ["Each cluster is a free molecule, whose name gives the bond that breaks after a dash, or as atoms 1 and 2 of its SMILES, and one step's rate isn't a film's etch rate. The functionals' values are def2-TZVPD single points by PySCF 2.15.1, in SMD water unless another continuum is named, on B3LYP-D4's structures, which a learned potential proposed, and with B3LYP-D4's vibrations. Any CCSD(T) is Psi4 1.11's DLPNO, with MP2's correction to the basis limit and ωB97M-V's solvation. The separate reactants are the cluster alone, and the etchant with its waters, each at 1 mol/L but for water, which is pure. Every method's barrier is along the path whose top is the lowest found by ωB97M-V, though it may start from a minimum beside that path, and every method's highest free energy is on that same path, which needn't be the lowest by the other methods. These calculations missed their check against measurements. ωB97M-V's barriers are 13 kJ/mol (17%) off on average for molecules in water, and order 49 of 53 clearly different pairs rightly, but its differences are about as far off as the measured ones are large. Against films' etch rates it's 27 kJ/mol (30%) off for Si, Ge and their compounds, and 44 (54%) too low for metals' oxides. It orders only 24 of 35 clear pairs of films rightly, and wrongly makes nitride faster than silica in dilute HF, and Ge slower than Si in H₂O₂.", {"for": ["OH⁻", "H₃O⁺ (hydrolysis)", "water, helped by H₃PO₄", "water, helped by NH₃", "OH⁻ with N(CH₃)₄⁺"], "about": "Water's own path also runs in such a bath, so a barrier above water's doesn't mean that this etchant slows the step."}, {"for": ["two HF", "HF with H₃O⁺", "F⁻ with NH₄⁺", "HF₂⁻ with NH₄⁺", "HF with HCl", "HF with H₃PO₄", "H₃PO₄ with H₃O⁺", "OH⁻ with N(CH₃)₄⁺"], "about": "The etchant's parts start together, and the cost of bringing them together from a dilute bath is left out."}]}, {"quantity": "the path's highest free energy above the separate reactants at 25 °C, in kJ/mol", "methods_and_checks": ["Each cluster is a free molecule, whose name gives the bond that breaks after a dash, or as atoms 1 and 2 of its SMILES, and one step's rate isn't a film's etch rate. The functionals' values are def2-TZVPD single points by PySCF 2.15.1, in SMD water unless another continuum is named, on B3LYP-D4's structures, which a learned potential proposed, and with B3LYP-D4's vibrations. Any CCSD(T) is Psi4 1.11's DLPNO, with MP2's correction to the basis limit and ωB97M-V's solvation. The separate reactants are the cluster alone, and the etchant with its waters, each at 1 mol/L but for water, which is pure. Every method's barrier is along the path whose top is the lowest found by ωB97M-V, though it may start from a minimum beside that path, and every method's highest free energy is on that same path, which needn't be the lowest by the other methods. These calculations missed their check against measurements. ωB97M-V's barriers are 13 kJ/mol (17%) off on average for molecules in water, and order 49 of 53 clearly different pairs rightly, but its differences are about as far off as the measured ones are large. Against films' etch rates it's 27 kJ/mol (30%) off for Si, Ge and their compounds, and 44 (54%) too low for metals' oxides. It orders only 24 of 35 clear pairs of films rightly, and wrongly makes nitride faster than silica in dilute HF, and Ge slower than Si in H₂O₂.", {"for": ["OH⁻", "H₃O⁺ (hydrolysis)", "water, helped by H₃PO₄", "water, helped by NH₃", "OH⁻ with N(CH₃)₄⁺"], "about": "Water's own path also runs in such a bath, so a barrier above water's doesn't mean that this etchant slows the step."}, {"for": ["two HF", "HF with H₃O⁺", "F⁻ with NH₄⁺", "HF₂⁻ with NH₄⁺", "HF with HCl", "HF with H₃PO₄", "H₃PO₄ with H₃O⁺", "OH⁻ with N(CH₃)₄⁺"], "about": "The etchant's parts start together, and the cost of bringing them together from a dilute bath is left out."}], "members": [{"member": "water", "ωB97M-V": 60.3, "PBE0-D3(BJ)": 54.3, "r²SCAN-D4": 44.7, "LC-ωPBE-D3(BJ)": 55.9, "CCSD(T)": 71.2, "ωB97M-V in C-PCM": 65.9}, {"member": "OH⁻", "ωB97M-V": 50.9, "PBE0-D3(BJ)": 54.4, "r²SCAN-D4": 48.5, "LC-ωPBE-D3(BJ)": 57.4, "CCSD(T)": 55.2, "ωB97M-V in C-PCM": 56.2}, {"member": "H₃O⁺ (hydrolysis)", "ωB97M-V": 15.8, "PBE0-D3(BJ)": 5.4, "r²SCAN-D4": 4.9, "LC-ωPBE-D3(BJ)": 9.9, "CCSD(T)": 21.2, "ωB97M-V in C-PCM": 19.2}, {"member": "HF", "ωB97M-V": 18.9, "PBE0-D3(BJ)": 19.1, "r²SCAN-D4": 9.7, "LC-ωPBE-D3(BJ)": 18.2, "ωB97M-V in C-PCM": 25.9}, {"member": "F⁻", "ωB97M-V": 86.6, "PBE0-D3(BJ)": 84.8, "r²SCAN-D4": 74.4, "LC-ωPBE-D3(BJ)": 98.9, "ωB97M-V in C-PCM": 83.0}, {"member": "HF₂⁻", "ωB97M-V": 54.2, "PBE0-D3(BJ)": 53.9, "r²SCAN-D4": 37.9, "LC-ωPBE-D3(BJ)": 56.0, "ωB97M-V in C-PCM": 63.0}, {"member": "two HF", "ωB97M-V": 13.1, "PBE0-D3(BJ)": 14.0, "r²SCAN-D4": 8.2, "LC-ωPBE-D3(BJ)": 14.8, "ωB97M-V in C-PCM": 16.9}, {"member": "H₂F₃⁻", "ωB97M-V": 31.5, "PBE0-D3(BJ)": 35.0, "r²SCAN-D4": 22.8, "LC-ωPBE-D3(BJ)": 35.6, "ωB97M-V in C-PCM": 45.9}, {"member": "HF with H₃O⁺", "ωB97M-V": -11.7, "PBE0-D3(BJ)": -8.3, "r²SCAN-D4": -11.9, "LC-ωPBE-D3(BJ)": -9.4, "ωB97M-V in C-PCM": -16.2}, {"member": "F⁻ with NH₄⁺", "ωB97M-V": 62.3, "PBE0-D3(BJ)": 61.4, "r²SCAN-D4": 53.3, "LC-ωPBE-D3(BJ)": 66.4, "ωB97M-V in C-PCM": 62.4}, {"member": "HF₂⁻ with NH₄⁺", "ωB97M-V": 32.1, "PBE0-D3(BJ)": 30.7, "r²SCAN-D4": 24.4, "LC-ωPBE-D3(BJ)": 30.2, "ωB97M-V in C-PCM": 40.5}, {"member": "HF with HCl", "ωB97M-V": -9.0, "PBE0-D3(BJ)": -5.9, "r²SCAN-D4": -10.2, "LC-ωPBE-D3(BJ)": -6.7, "ωB97M-V in C-PCM": -9.2}, {"member": "HF with H₃PO₄", "ωB97M-V": 4.1, "PBE0-D3(BJ)": -3.0, "r²SCAN-D4": -6.7, "LC-ωPBE-D3(BJ)": -4.0, "ωB97M-V in C-PCM": 15.9}, {"member": "H₃PO₄", "ωB97M-V": 9.9, "PBE0-D3(BJ)": -1.4, "r²SCAN-D4": -3.3, "LC-ωPBE-D3(BJ)": -1.2, "ωB97M-V in C-PCM": 15.2}, {"member": "H₂PO₄⁻", "ωB97M-V": 34.4, "PBE0-D3(BJ)": 30.4, "LC-ωPBE-D3(BJ)": 28.7, "ωB97M-V in C-PCM": 51.4}, {"member": "H₃PO₄ with H₃O⁺", "ωB97M-V": -5.2, "PBE0-D3(BJ)": -10.8, "r²SCAN-D4": -11.3, "LC-ωPBE-D3(BJ)": -8.5, "ωB97M-V in C-PCM": 3.3}, {"member": "water, helped by H₃PO₄", "ωB97M-V": 4.5, "PBE0-D3(BJ)": 7.3, "r²SCAN-D4": -2.0, "LC-ωPBE-D3(BJ)": -0.4, "ωB97M-V in C-PCM": 14.7}, {"member": "water, helped by NH₃", "ωB97M-V": 75.8, "PBE0-D3(BJ)": 66.4, "r²SCAN-D4": 54.3, "LC-ωPBE-D3(BJ)": 77.3, "ωB97M-V in C-PCM": 78.1}, {"member": "OH⁻ with N(CH₃)₄⁺", "ωB97M-V": 49.3, "PBE0-D3(BJ)": 51.9, "r²SCAN-D4": 49.6, "LC-ωPBE-D3(BJ)": 59.4, "ωB97M-V in C-PCM": 54.1}, {"member": "HO₂⁻, keeping its O–O bond", "ωB97M-V": 69.4, "PBE0-D3(BJ)": 69.2, "r²SCAN-D4": 57.3, "LC-ωPBE-D3(BJ)": 73.3, "ωB97M-V in C-PCM": 78.8}]}, {"quantity": "the free energy of the whole reaction with the neutral reagent, between separate molecules with no explicit water at 25 °C, in kJ/mol", "methods_and_checks": ["Each cluster is a free molecule, whose name gives the bond that breaks after a dash, or as atoms 1 and 2 of its SMILES, and one step's rate isn't a film's etch rate. The functionals' values are def2-TZVPD single points by PySCF 2.15.1, in SMD water unless another continuum is named, on B3LYP-D4's structures, which a learned potential proposed, and with B3LYP-D4's vibrations. Any CCSD(T) is Psi4 1.11's DLPNO, with MP2's correction to the basis limit and ωB97M-V's solvation. The separate reactants are the cluster alone, and the etchant with its waters, each at 1 mol/L but for water, which is pure.", "Against eight measured equilibria, ωB97M-V's net reactions are 28 kJ/mol (109%) too favourable for the four in which HF replaces a borate's OH, and 6 (47%) off on average for the rest.", {"for": ["HF"], "about": "Against the NBS tables (Wagman et al., J. Phys. Chem. Ref. Data 11, Suppl. 2, 1982), ωB97M-V in SMD hydrates a lone HF 14 kJ/mol (43%) too weakly, and a water 4 kJ/mol (16%) too strongly, which by itself makes the side with HF too high."}], "members": [{"member": "water", "ωB97M-V": -39.5, "PBE0-D3(BJ)": -36.3, "r²SCAN-D4": -42.3, "LC-ωPBE-D3(BJ)": -33.7, "CCSD(T)": -39.2, "ωB97M-V in C-PCM": -41.5}, {"member": "HF", "ωB97M-V": -82.5, "PBE0-D3(BJ)": -77.9, "r²SCAN-D4": -87.3, "LC-ωPBE-D3(BJ)": -76.1, "CCSD(T)": -81.9, "ωB97M-V in C-PCM": -81.8}, {"member": "H₃PO₄", "note": "The form of N[Si](N)(O)OP(=O)(O)O that is used has NH₃(Si) and O(P) in place of the named form's NH₂(Si) and OH(P), since none was found that is clearly lower by ωB97M-V.", "ωB97M-V": -62.6, "PBE0-D3(BJ)": -64.5, "r²SCAN-D4": -69.5, "LC-ωPBE-D3(BJ)": -63.4, "CCSD(T)": -63.5, "ωB97M-V in C-PCM": -54.7}], "agreement": {"margin": 4.0, "all methods": {"on_each_member's_sign": {"agree": 3, "disagree": 0}, "on_each_pair's_order": {"agree": 3, "disagree": 0}}, "PBE0-D3(BJ) against ωB97M-V": {"on_each_member's_sign": {"agree": 3, "disagree": 0}, "on_each_pair's_order": {"agree": 3, "disagree": 0}, "mean_difference": 1.97, "mean_absolute_difference_as_percent_of_the_mean_size": 5.3, "mean_absolute_difference_in_changes_between_members_as_percent_of_their_mean_size": 15.1}, "r²SCAN-D4 against ωB97M-V": {"on_each_member's_sign": {"agree": 3, "disagree": 0}, "on_each_pair's_order": {"agree": 3, "disagree": 0}, "mean_difference": -4.83, "mean_absolute_difference_as_percent_of_the_mean_size": 7.9, "mean_absolute_difference_in_changes_between_members_as_percent_of_their_mean_size": 9.5}, "LC-ωPBE-D3(BJ) against ωB97M-V": {"on_each_member's_sign": {"agree": 3, "disagree": 0}, "on_each_pair's_order": {"agree": 3, "disagree": 0}, "mean_difference": 3.8, "mean_absolute_difference_as_percent_of_the_mean_size": 7.0, "mean_absolute_difference_in_changes_between_members_as_percent_of_their_mean_size": 16.7}, "CCSD(T) against ωB97M-V": {"on_each_member's_sign": {"agree": 3, "disagree": 0}, "on_each_pair's_order": {"agree": 3, "disagree": 0}, "mean_difference": 0.0, "mean_absolute_difference_as_percent_of_the_mean_size": 1.0, "mean_absolute_difference_in_changes_between_members_as_percent_of_their_mean_size": 3.5}, "ωB97M-V in C-PCM against ωB97M-V": {"on_each_member's_sign": {"agree": 3, "disagree": 0}, "on_each_pair's_order": {"agree": 3, "disagree": 0}, "mean_difference": 2.2, "mean_absolute_difference_as_percent_of_the_mean_size": 5.7, "mean_absolute_difference_in_changes_between_members_as_percent_of_their_mean_size": 23.0}}}]}